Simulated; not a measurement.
{"formula": "CaPb2O2Br2", "space_group": "C2/m", "property": "band gap", "method": {"name": "HSE06, without phonons or spin–orbit coupling, but for the values that name the coupling", "program": "dft", "known_error": "In our tests on 150 semiconductors to which it gave 1 to 4 eV, HSE06 missed the measured gap by 0.3 eV on average, and was up to about 1 eV too narrow in ionic ones."}, "notes": ["HSE06's band edges were sought on its k-mesh, at points where the ground state's bands lie at or near their edges, and where its own levels pointed to a narrower gap. So a place that symmetry doesn't fix is usually taken from those bands, and is only rough.", "The change that spin–orbit coupling makes to the gap is from HSE06 made self-consistent with it.", "In our tests on five halides of Tl or Pb, HSE06's gap with the coupling was 0.4 to 1.0 eV narrower than the measured one.", "Coordinates of k are in the reciprocal axes of the conventional cell."], "structure": {"cell": {"a": 12.817, "b": 3.897, "c": 8.104, "beta": 124.68}, "sites": [["Ca", "2a", 0, 0, 0], ["Pb", "4i", 0.1845, 0, 0.7748], ["O", "4i", 0.1964, 0, 0.066], ["Br", "4i", 0.4251, 0, 0.6885]], "relaxed_in": "r²SCAN+rVV10", "starting_structure": "a calculated one, made by putting other elements into a structure from the Materials Project or the Crystallography Open Database and relaxing it with the learned potential PET-OMat"}, "values": {"band_gap_eV": 3.39, "gap_type": "indirect, but nearly direct", "valence_top_at": "zone-boundary point k = (0, 0, 0.5)", "conduction_bottom_at": "near k = (0.99, 0, −0.29)", "least_direct_gap_eV": 3.42, "least_direct_gap_at": "near k = (0.99, 0, −0.29)", "band_gap_with_spin_orbit_eV": 3.24, "gap_type_with_spin_orbit": "indirect", "least_direct_gap_with_spin_orbit_eV": 3.27}, "ground_state": {"method": "r²SCAN+rVV10", "program": "dft", "energy_above_hull_meV_per_atom": 0, "band_gap_eV": 2.8, "band_gap_with_spin_orbit_eV": 2.65, "magnetic_order": "none"}, "run_times": {"this_property": ["HSE06 single point with band energies, 2 runs (7 atoms): 8 s (24 k-points, bands at 2 k-points) and 16 s (72 k-points, bands at 3 k-points) on 16 vCPUs (Intel Xeon).", "HSE06+SOC single point with band energies (7 atoms, 24 k-points, bands at 2 k-points): 20 s on 16 vCPUs (AMD EPYC).", "Together these used 12 vCPU-minutes."]}}